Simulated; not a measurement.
{"formula": "TmMoO4", "space_group": "C2/c", "property": "effective masses", "method": {"name": "r²SCAN+U without spin–orbit coupling or phonons, as the bare bands' conductivity masses, averaged over each edge's carriers at 300 K", "program": "Our DFT code and BoltzTraP2 26.3.1"}, "notes": ["A carrier's mass is the harmonic mean over directions.", "The distance to the next band is the least at one k-point, among the states within 0.1 eV of the edge.", "The masses are averaged over magnetic domains.", "Real 4f levels, which are left out, can lie within the gap, and then take the place of a band edge.", "The moments are held in their order, which a real crystal may have lost at 300 K. Another order, even of nearly the same energy, can halve or double a heavy mass.", "These masses can depend strongly on the U, and with the same U two codes differed by a quarter in one of our tests. Real carriers in such a crystal may hop as small polarons, which are left out.", "The remaining notes are on the crystal's structure and ground state.", "Tm is calculated as trivalent, with its 4f electrons held in the core, so their moment and levels are left out. Its PAW file is pslibrary's, regenerated with an added f projector that was set by agreement with VASP.", "Tm's empty 4f level may really lie below the conduction band, and narrow the gap.", "The gap in r²SCAN+U may be too narrow, but a U on Mo or W can also open a gap in a crystal that is really a metal.", "r²SCAN+U can choose the wrong magnetic order, or give one to a crystal that really has none.", "A U can give moments to a compound with one d electron that really has none, as it does the metal SrVO₃, and VO₂, whose ions really pair."], "caution": "Some of these results are doubtful; see the notes after them.", "structure": {"cell": {"a": 6.888, "b": 10.837, "c": 5.03, "beta": 131.35}, "sites": [["Tm", "4e", 0, 0.1314, 0.25], ["Mo", "4e", 0, 0.6018, 0.25], ["O", "8f", 0.1503, 0.2921, 0.6424], ["O", "8f", 0.2458, 0.4666, 0.2121]], "relaxed_in": "r²SCAN+U (U = 2.7 eV on Mo)", "starting_structure": "a calculated one from the Alexandria database"}, "values": {"electron_mass_mₑ": 1.3, "electron_masses_by_direction_mₑ": {"at 20° from c": 0.79, "along b": 1.4, "at 20° from the normal to the bc plane": 2.3}, "electron_density_of_states_mass_mₑ": 1.3, "effective_density_of_conduction_states_at_300_K_per_cm3": 3.8e+19, "distance_to_the_next_conduction_band_of_its_spin_eV": 0.6, "hole_mass_mₑ": 7.0, "hole_masses_by_direction_mₑ": {"at 11° from c": 3.0, "at 11° from the normal to the bc plane": 18, "along b": 29}, "hole_density_of_states_mass_mₑ": 10, "effective_density_of_valence_states_at_300_K_per_cm3": 8.2e+20, "distance_to_the_next_valence_band_of_its_spin_eV": 0.01}, "ground_state": {"method": "r²SCAN+U", "program": "our DFT code", "energy_above_hull_meV_per_atom": 0, "magnetic_order_without_4f_moments": "antiferromagnetic"}, "notes_on_the_results": {"notes": ["The magnetic cell is twice as large as the crystal's primitive cell. That folds the bands, so the next band can be the same one, brought from another wavevector.", "The remaining notes are on the crystal's structure and ground state.", "A U works against bonds between atoms of Mo or W, and favours moments in their place. In this crystal, atoms of Mo or W have moments, and their polyhedra share edges or faces. Not all such neighbours really bond. But if these do, their moments, their couplings and the gap may be false, and a form with shorter bonds may be more stable. An oxide may also seem much more stable than it is: of 36 with such moments, the U lowered the energy above the hull in 28, and by over 100 meV per atom in 11."], "on_the_method": {"known_error": "We have no test on magnets or on bands as narrow as its holes', whose masses depend strongly on the functional and the U, and whose real carriers often hop as small polarons."}}, "run_times": {"this_property": ["Our DFT code, r²SCAN+U single point with band energies, 5 runs (24 atoms, 144 k-points, spin-polarised): from 89 s (bands at 114 k-points) to 3.4 min (bands at 296 k-points) on 16 vCPUs (Intel Xeon), summing to 12 min.", "BoltzTraP2, band interpolation and Boltzmann transport (24 atoms, 8 bands, 634 irreducible k-points): 15 s on 4 vCPUs (AMD EPYC).", "Together these used 3.1 vCPU-hours."]}}